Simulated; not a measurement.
{"material": "amorphous SiO₂/largely crystalline HfO₂ with an oxide layer of 75% Ce and 25% Gd", "family": "dipole layers between amorphous silica and largely crystalline hafnia", "design": {"dopant": "Ce", "codopant": "Gd", "share": 25}, "added_cations_1e14_per_cm2": {"Ce": 5.44, "Gd": 1.81}, "method": "Learned potentials made this structure. NEP89 quenched the two films, and PET-MAD relaxed them, and then, with every mass set to 25 u, melted the middle of the stack at 5000 K, held it at 3200 K for 4.5 ps, cooled it to 1400 K in 9 ps and then to 100 K, and relaxed it. r²SCAN in VASP at 420 eV (PAW, Γ point, dipole correction) then relaxed it for up to 12 steps, towards 0.12 eV/Å. Atoms tagged 0 stayed where the potentials put them, and those tagged 2 moved as one body. A threshold shift is the vacuum step of a blank, which is the same stack with a layer of HfO₂, less this stack's. The learned potential is poor for open 4f shells, so it melted Y in place of Gd, and only the DFT relaxation tells the two apart. There Gd is trivalent, with its 4f electrons held in the core, so their levels are left out of the gap. Our DFT code has no PAW file of Eu, Gd or Yb with 4f in the core, so VASP calculated these cells. The undoped ones are our DFT code's.", "check_against_measurements": "This method missed its check: for six elements, differences between mean shifts were 0.32 V off, where 0.25 was allowed and predicting no change gives 0.44. That supports a large change's direction, and not its size. The other quantities are unchecked. No measured shift was compared for Ce. Measured with Gd alone, in other stacks: about −0.35 V from a cap of unknown dose, though +0.11 V without the gate's silicon overlayer (Caraveo-Frescas et al., Applied Physics Letters, 2012).", "limits": "There is no silicon channel, gate metal or fixed charge, and the layer was put at the interface by hand. The potentials have no explicit long-range electrostatics. PET-MAD's energies favour large dipoles more than r²SCAN's do, so it probably exaggerates differences between layers. The slab's free faces can set its gap. The melt's height is fixed by an assumed volume for each oxide, which the added thickness mostly repeats.", "note": "This is one small glass. Its step scatters from glass to glass by 0.6 to 1.2 V, depending on the layer, so only the mean of many is a prediction. A state's shares are of its weight inside VASP's PAW spheres, and another division would give other shares.", "zero_of_the_shifts": "The blank only adds HfO₂ to HfO₂, which should shift nothing, yet its vacuum step lies 0.26 ± 0.05 V from that of the stack with no layer, for an unknown cause. So the zero of these shifts is unsure by about that much, and those from the blank were mostly more negative than the measured ones.", "threshold_shift_of_all_cells_V": {"mean": -0.508, "standard_error": 0.065, "cells": 121, "mean_from_the_stack_with_no_layer": -0.233}, "r2SCAN": {"vacuum_step_hafnia_less_silica_eV": -0.772, "slab_gap_eV": 1.593, "highest_filled_state_shares": {"O": 0.87, "Si": 0.0, "Hf": 0.07, "Ce": 0.06, "Gd": 0.0}, "lowest_empty_state_shares": {"O": 0.01, "Si": 0.0, "Hf": 0.0, "Ce": 0.99, "Gd": 0.0}, "threshold_shift_V": -1.005, "largest_force_left_eV_per_angstrom": 0.207, "dopants": {"Ce": {"effective_coordination_number": 4.77, "oxygen_bond_angstrom": 2.226, "share_of_its_oxygens_on_Si": 0.4, "share_of_its_oxygens_on_Hf": 0.64}, "Gd": {"effective_coordination_number": 5.45, "oxygen_bond_angstrom": 2.302, "share_of_its_oxygens_on_Si": 0.36, "share_of_its_oxygens_on_Hf": 0.45}}, "Si_O_Si_bridges": 40, "oxygens_on_one_Si": 16, "O_O_bonds": 0}, "structure_from_the_learned_potentials": {"cell_angstrom": [10.5, 10.5, 30.0], "elements": "O O Si O Si Si Si O O O O Si O O O O O O O Si O Si O Si O Si Si O O Si O Si O O O O O Si O O Si O Si Si O O Si O O O O Si Si O O O Si O Si O O O O O O O O Si O Si Si O O O O O Hf O O Hf Hf Hf O O Hf O O O O O Hf O O Hf Hf Hf Hf O O O O O Hf O Hf O O O Hf O O O O O O O Hf Hf Hf Hf Hf O Hf Hf O O O O O O Hf O O Hf O O O Hf O O Hf O O O Ce Ce O Ce O Ce Ce O O Gd O O O O Gd Ce O O O O O O O", "tags": "10101110010010010110101010010010010000111011101000000100111001110110001011212111111121122221121212111121122121122222111111212111111121111221111111111111111111111111111", "positions_angstrom": [[3.464, 1.293, 10.057], [4.858, 1.587, 7.708], [5.059, 6.973, 9.591], [4.294, 5.002, 6.787], [2.821, 9.576, 17.016], [0.68, 3.934, 11.48], [2.951, 6.465, 17.269], [9.667, 4.363, 6.191], [8.791, 8.791, 8.334], [10.337, 3.635, 10.105], [9.619, 6.216, 7.854], [8.195, 3.984, 6.812], [4.367, 6.346, 10.892], [8.882, 0.385, 5.24], [7.023, 5.058, 6.456], [7.746, 5.846, 17.947], [2.601, 3.229, 5.975], [2.257, 4.078, 11.455], [7.948, 2.58, 10.775], [2.325, 1.642, 6.076], [2.082, 0.393, 12.261], [7.65, 1.052, 6.086], [4.352, 1.305, 12.557], [9.894, 7.629, 8.591], [6.074, 1.515, 14.724], [5.708, 5.776, 7.044], [1.197, 8.036, 6.315], [10.496, 5.348, 12.024], [0.794, 8.129, 7.912], [0.125, 5.529, 6.761], [8.732, 7.196, 12.52], [8.999, 10.402, 8.34], [2.305, 1.253, 7.679], [0.549, 4.141, 14.784], [0.942, 1.291, 5.333], [7.701, 0.554, 7.638], [5.988, 5.991, 8.631], [3.509, 1.893, 8.586], [6.782, 0.158, 11.017], [6.382, 8.651, 12.661], [8.082, 3.978, 15.086], [0.524, 9.231, 5.462], [5.876, 9.254, 11.259], [3.474, 0.486, 11.469], [8.906, 0.87, 17.968], [8.339, 3.732, 8.409], [9.699, 1.952, 13.415], [3.242, 3.494, 8.595], [4.696, 9.592, 7.152], [5.389, 7.23, 6.382], [7.774, 2.646, 6.033], [4.857, 0.524, 6.451], [4.173, 8.086, 7.059], [8.334, 5.241, 10.641], [3.883, 7.493, 8.553], [3.593, 0.827, 5.467], [8.72, 3.815, 9.956], [2.536, 5.409, 16.078], [9.359, 6.336, 11.329], [1.544, 5.079, 7.421], [6.196, 0.616, 5.552], [8.844, 0.79, 12.503], [5.113, 3.156, 17.089], [9.99, 7.303, 10.179], [0.556, 6.672, 5.694], [9.18, 0.424, 9.856], [1.679, 9.897, 18.175], [10.387, 0.167, 5.82], [2.803, 8.039, 6.199], [2.924, 4.26, 7.19], [8.185, 0.968, 10.987], [10.269, 0.291, 7.43], [2.717, 2.755, 22.1], [8.492, 0.954, 22.006], [6.123, 4.55, 22.936], [5.175, 2.727, 21.335], [1.848, 6.296, 23.913], [5.074, 6.244, 21.332], [8.577, 5.486, 14.779], [1.207, 6.276, 20.314], [5.477, 9.708, 19.183], [4.786, 2.932, 19.052], [10.03, 3.791, 18.809], [8.527, 8.12, 21.913], [9.534, 1.047, 23.691], [8.469, 4.654, 21.874], [0.434, 1.374, 20.363], [6.122, 1.049, 22.944], [8.32, 2.797, 24.038], [3.178, 8.048, 23.875], [7.011, 6.302, 22.318], [3.182, 1.153, 20.117], [4.522, 6.015, 17.444], [1.849, 9.793, 23.917], [3.867, 7.995, 21.774], [7.012, 2.798, 22.319], [1.72, 2.95, 20.184], [8.318, 6.292, 24.034], [9.815, 6.492, 19.828], [5.813, 4.617, 12.264], [2.244, 6.338, 13.215], [2.013, 6.071, 18.52], [9.535, 4.548, 23.678], [9.9, 8.301, 15.11], [8.614, 6.917, 16.515], [3.174, 1.046, 23.864], [0.097, 2.79, 22.975], [10.391, 5.954, 16.588], [7.012, 9.8, 22.322], [2.204, 3.016, 18.261], [2.686, 6.22, 22.029], [8.317, 9.794, 24.044], [0.096, 6.295, 22.978], [0.096, 9.793, 22.986], [6.121, 8.049, 22.945], [0.809, 4.543, 24.751], [4.139, 4.522, 22.041], [4.091, 1.058, 22.056], [8.964, 0.987, 19.958], [8.414, 4.663, 19.652], [5.714, 6.44, 19.087], [6.162, 4.394, 19.368], [9.534, 8.048, 23.687], [3.665, 5.211, 12.404], [3.176, 4.549, 23.863], [10.038, 9.578, 20.034], [2.698, 7.957, 16.726], [1.958, 8.142, 20.646], [7.921, 2.726, 20.341], [7.207, 7.647, 15.16], [4.242, 4.265, 15.638], [5.072, 9.841, 21.285], [0.808, 1.048, 24.76], [8.588, 8.149, 19.682], [0.023, 1.221, 14.572], [6.685, 8.222, 18.538], [2.733, 2.767, 15.76], [1.847, 2.795, 23.911], [0.807, 8.042, 24.758], [7.379, 6.501, 20.346], [1.511, 10.077, 20.169], [3.508, 4.202, 20.109], [4.414, 7.972, 19.688], [0.898, 4.493, 21.024], [2.409, 1.563, 14.167], [0.626, 6.172, 14.447], [6.077, 8.185, 10.049], [6.544, 6.321, 13.568], [5.906, 1.208, 18.774], [10.085, 10.108, 16.516], [5.99, 2.608, 13.091], [2.221, 10.334, 15.712], [8.487, 2.998, 13.783], [7.002, 1.551, 16.753], [0.276, 2.678, 12.45], [9.236, 8.42, 17.726], [4.628, 5.982, 14.249], [4.3, 9.909, 17.541], [8.237, 9.142, 13.857], [0.72, 3.884, 16.989], [6.449, 4.192, 14.896], [7.443, 9.933, 20.24], [8.477, 3.197, 16.406], [4.3, 9.614, 11.2], [3.921, 3.555, 13.741], [8.247, 10.477, 15.573], [2.647, 9.953, 22.039]]}, "structure_after_r2SCAN": {"cell_angstrom": [10.5, 10.5, 30.0], "elements": "O O Si O Si Si Si O O O O Si O O O O O O O Si O Si O Si O Si Si O O Si O Si O O O O O Si O O Si O Si Si O O Si O O O O Si Si O O O Si O Si O O O O O O O O Si O Si Si O O O O O Hf O O Hf Hf Hf O O Hf O O O O O Hf O O Hf Hf Hf Hf O O O O O Hf O Hf O O O Hf O O O O O O O Hf Hf Hf Hf Hf O Hf Hf O O O O O O Hf O O Hf O O O Hf O O Hf O O O Ce Ce O Ce O Ce Ce O O Gd O O O O Gd Ce O O O O O O O", "tags": "10101110010010010110101010010010010000111011101000000100111001110110001011212111111121122221121212111121122121122222111111212111111121111221111111111111111111111111111", "positions_angstrom": [[3.464, 1.295, 10.05], [4.858, 1.587, 7.708], [5.084, 7.002, 9.578], [4.294, 5.002, 6.787], [3.003, 9.734, 16.969], [0.735, 4.011, 11.455], [3.078, 6.622, 17.251], [9.667, 4.363, 6.191], [8.791, 8.791, 8.334], [10.373, 3.699, 10.088], [9.619, 6.216, 7.854], [8.195, 3.984, 6.812], [4.404, 6.403, 10.89], [8.882, 0.385, 5.24], [7.023, 5.058, 6.456], [7.863, 6.054, 17.896], [2.601, 3.229, 5.975], [2.314, 4.171, 11.433], [7.978, 2.616, 10.76], [2.325, 1.642, 6.076], [2.131, 0.41, 12.286], [7.65, 1.052, 6.086], [4.382, 1.413, 12.511], [9.894, 7.629, 8.591], [6.266, 1.535, 14.61], [5.708, 5.776, 7.044], [1.197, 8.036, 6.315], [10.537, 5.411, 12.012], [0.794, 8.129, 7.912], [0.125, 5.529, 6.761], [8.743, 7.253, 12.493], [8.999, 10.402, 8.34], [2.305, 1.253, 7.679], [0.66, 4.268, 14.67], [0.942, 1.291, 5.333], [7.701, 0.554, 7.638], [5.988, 5.991, 8.631], [3.509, 1.893, 8.586], [6.851, 0.169, 11.036], [6.402, 8.666, 12.651], [8.181, 4.105, 15.005], [0.524, 9.231, 5.462], [5.915, 9.278, 11.248], [3.513, 0.525, 11.477], [9.14, 1.053, 17.91], [8.339, 3.732, 8.409], [9.776, 2.056, 13.384], [3.242, 3.494, 8.595], [4.696, 9.592, 7.152], [5.389, 7.23, 6.382], [7.774, 2.646, 6.033], [4.857, 0.524, 6.451], [4.173, 8.086, 7.059], [8.361, 5.279, 10.632], [3.883, 7.493, 8.553], [3.593, 0.827, 5.467], [8.751, 3.857, 9.945], [2.631, 5.538, 16.092], [9.381, 6.376, 11.323], [1.544, 5.079, 7.421], [6.196, 0.616, 5.552], [8.918, 0.888, 12.488], [5.222, 3.314, 17.068], [10.025, 7.33, 10.174], [0.556, 6.672, 5.694], [9.212, 0.441, 9.849], [1.878, 10.058, 18.146], [10.387, 0.167, 5.82], [2.803, 8.039, 6.199], [2.924, 4.26, 7.19], [8.233, 1.011, 10.98], [10.269, 0.291, 7.43], [2.938, 2.961, 22.044], [8.702, 1.138, 21.931], [6.324, 4.75, 22.854], [5.383, 2.927, 21.283], [2.05, 6.497, 23.831], [5.253, 6.439, 21.262], [8.655, 5.624, 14.749], [1.337, 6.48, 20.306], [5.652, 9.9, 19.132], [5.068, 3.114, 19.048], [10.008, 3.957, 18.696], [8.729, 8.322, 21.842], [9.735, 1.248, 23.609], [8.656, 4.87, 21.8], [0.64, 1.569, 20.31], [6.323, 1.25, 22.861], [8.521, 2.998, 23.956], [3.379, 8.248, 23.792], [7.212, 6.503, 22.236], [3.412, 1.37, 20.043], [4.65, 6.175, 17.435], [2.05, 9.994, 23.834], [4.051, 8.184, 21.697], [7.213, 2.999, 22.236], [1.967, 3.115, 20.127], [8.519, 6.492, 23.951], [9.958, 6.684, 19.781], [5.867, 4.72, 12.242], [2.35, 6.474, 13.146], [2.17, 6.333, 18.542], [9.736, 4.749, 23.596], [10.0, 8.424, 15.044], [8.744, 7.076, 16.462], [3.375, 1.246, 23.782], [0.298, 2.99, 22.893], [10.503, 6.095, 16.513], [7.213, 10.0, 22.239], [2.184, 3.236, 18.185], [2.877, 6.397, 21.956], [8.518, 9.994, 23.962], [0.297, 6.496, 22.895], [0.297, 9.994, 22.904], [6.322, 8.25, 22.863], [1.01, 4.743, 24.669], [4.339, 4.72, 21.971], [4.298, 1.254, 21.992], [9.177, 1.203, 19.907], [8.551, 4.874, 19.609], [5.887, 6.65, 19.018], [6.381, 4.604, 19.336], [9.735, 8.248, 23.605], [3.721, 5.284, 12.397], [3.377, 4.75, 23.781], [10.223, 9.777, 19.95], [2.875, 8.117, 16.673], [2.119, 8.338, 20.638], [8.087, 2.908, 20.308], [7.299, 7.778, 15.157], [4.283, 4.366, 15.629], [5.266, 10.036, 21.227], [1.009, 1.248, 24.678], [8.762, 8.353, 19.628], [0.079, 1.348, 14.57], [6.851, 8.432, 18.476], [2.809, 2.881, 15.735], [2.049, 2.995, 23.829], [1.008, 8.243, 24.676], [7.532, 6.742, 20.284], [1.68, 10.254, 20.132], [3.728, 4.342, 20.016], [4.585, 8.178, 19.63], [1.078, 4.65, 20.89], [2.474, 1.7, 14.113], [0.718, 6.315, 14.376], [6.103, 8.222, 10.021], [6.604, 6.426, 13.575], [6.123, 1.379, 18.735], [10.256, 10.228, 16.504], [6.064, 2.717, 13.032], [2.374, 10.49, 15.669], [8.585, 3.143, 13.689], [7.151, 1.664, 16.681], [0.373, 2.731, 12.408], [9.398, 8.557, 17.673], [4.685, 6.037, 14.255], [4.489, 10.092, 17.472], [8.287, 9.278, 13.84], [0.703, 3.975, 16.9], [6.544, 4.254, 14.845], [7.635, 10.135, 20.175], [8.63, 3.32, 16.307], [4.349, 9.662, 11.21], [3.991, 3.636, 13.726], [8.384, 10.565, 15.597], [2.846, 10.175, 21.966]]}, "run_times": ["melt and quench of 2 cells with the learned potential PET-MAD, 64 runs (167 atoms): 2,707 to 6,148 s each on 4 vCPUs (AMD EPYC, Intel Xeon).", "r²SCAN relaxation in VASP, 127 runs (167 atoms): 1,610 to 22,745 s each on 16 vCPUs (AMD EPYC, Intel Xeon).", "HSE06 single point in VASP, 4 runs (167 atoms): 1,684 to 2,945 s each on 16 vCPUs (AMD EPYC, Intel Xeon).", "r²SCAN relaxation in VASP, with no result as it passed its time limit: 24,004 s on 16 vCPUs (Intel Xeon)."]}